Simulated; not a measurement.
{"film": "amorphous InGaZnO₄ (cooled at 270 K/ps)", "defect": "an oxygen vacancy", "method": "Plane-wave PAW DFT in VASP 6.6.1, with the potentials In_d, Ga_d_GW, Zn, O and H, at 450 eV, in a periodic amorphous cell of about 72 metal atoms, made self-consistent at the one k-point (¼, ¼, ¼). Each run begins with a rough one in PBEsol, which in a charged cell gives a BRMIX warning, as it starts from neutral atoms. Every run is a single point at a structure that r²SCAN relaxed in our DFT code, in a cell that a learned potential had quenched. A defect's structure is a minimum from a search about one site. It needn't be the lowest there, nor its charge the stable one. The cell has one defect for about 100 O, and a uniform background cancels any charge. Its O are matched to the perfect film's by the least movement, which also names any vacant site, and a distance from the defect is from the nearest of that site and its H. The O K edge is the absorption of X-rays by one O's 1s electron, in the dipole approximation, as the mean of three polarisations. The cell is made self-consistent, without spin, with a whole 1s electron or half of one taken from that O and from the cell, in the meta-GGA r²SCAN or LAK. With that density held, the empty levels are found at four special k-points. A line's energy is its level, plus the cost in total energy of the whole hole in the same functional, plus one constant for each method, which puts crystalline ZnO's highest peak at 537.6 eV, the median of seven published spectra, which span 1.1 eV. Lines are Gaussians, 1 eV wide at half height, and there are no vibrations or excitations of a second electron. Everything is for 528 to 548 eV. The edge is where the cross-section first reaches 0.25 Mb, the mean energy is weighted by it, and a peak is a maximum that stands out by 3% of the highest. An initial-state shift is the depth of r²SCAN's 1s level with no hole, less the mean in the perfect cell. For that, the levels of the half of the atoms that lie furthest from the defect are aligned with the perfect cell's. The O is the hydroxyl's, or at a vacancy the one within 4 Å whose level the vacancy changes most, up or down. It's compared with the O at the same site of the perfect film. A film's spectrum would be the mean over all its O. The initial-state shifts aren't corrected for the charged defect's periodic images or background. In, Ga and Zn count as bonded to O within 2.65, 2.35 and 2.5 Å, and to H within 2.45, 2.2 and 2.25, and H to O within 1.3.", "film's_making": "The film is modelled by 8 cubic, periodic and stoichiometric cells of 168 atoms, with no surface and no hydrogen of their own. A learned potential cooled each from a melt, at 270 K/ps from 1,900 to 700 K, at no pressure. r²SCAN relaxed the cells to zero pressure, though a cube keeps a shear stress of about 1 GPa, and aged them: it put a vacancy (neutral, and +2) or a proton at each O, or a hydride beside each metal atom, relaxed, undid that and relaxed again, and kept any form that was over 0.04 eV lower with no O–O or metal–metal bond. A wider search can still find lower ones. A sputtered or ALD film isn't made so, and its structure may differ.", "known_errors": "At three sites in r²SCAN with a whole hole, a 3×3×3 mesh in place of the four k-points changed the cross-section by 1% on average, and moved the edge and peaks by at most 0.1 eV, though a faint peak can come or go. No larger cell was tried, and no second code has repeated a spectrum.", "lab_check": "Six measured peaks of crystalline β-Ga₂O₃, In₂O₃ and Mg(OH)₂ were compared with our nearest ones. On the scale that we had fixed beforehand, from the highest peaks of ZnO and MgO, r²SCAN's with a whole hole were 1.0 eV off on average, or 30% of the peaks' spacing, which misses our bar of 15%. That matched different peaks of MgO, so after seeing the spectra we set the scale here on ZnO alone. On it the miss is 0.5 eV (15%) with a whole hole in either functional, which is no fresh test. Half a hole does as well on the oxides, but gives no separate first peak in the hydroxide. The heights weren't checked, and we found no measured spectrum of a film like these or of a defect.", "series": "O K edges: oxygen vacancies in amorphous InGaZnO₄ (cooled at 270 K/ps)", "cell": {"name": "cell 3, site 167", "atoms_with_no_defect": "In24 Ga24 Zn24 O96", "side_Å": 13.01, "film's_density_g/cm³": 5.75}, "charge": "+2", "metals_about_the_vacant_site_in_the_perfect_film": "InGaZn", "atoms_within_4_Å_of_the_defect_or_described_below,_by_their_numbers_in_this_cell,_xyz_in_Å": "the vacant site: 0.00 0.00 0.00; Ga 34: -0.89 0.69 1.27; O 150: -1.69 0.23 -0.40; O 125: 0.66 0.16 2.18; Zn 65: -0.85 0.87 -2.05; O 77: 0.51 -0.60 -2.38; O 105: 1.19 -2.40 0.61; O 103: -0.45 2.52 1.08; In 18: 1.91 -1.76 -1.23; Zn 56: 0.89 -1.82 2.37; O 157: -1.50 -2.75 -0.26; O 119: 0.68 2.17 -2.32; O 163: -2.08 0.32 2.64; In 6: 0.00 3.53 -0.80; Zn 67: -3.43 1.30 -0.55; O 122: -2.07 2.95 -1.11; In 7: -3.08 -1.82 -1.28; In 16: 2.02 0.72 -3.29; Ga 46: 2.02 0.51 3.38", "about_this_form": ["This form is a minimum in r²SCAN, but not in HSE06. Relaxing it in HSE06 in our DFT code led to another structure, with a move of 0.8 Å and a formation energy about 0.1 eV lower. All values here, HSE06's included, are at r²SCAN's structure."], "O": "atom 150", "is": "the most changed O within 4 Å", "neighbours_(and_how_many_O_each_metal_has)": "Ga at 1.91 Å (4 O), Zn at 1.97 Å (4 O), Zn at 2.05 Å (5 O), In at 2.63 Å (6 O)", "from_the_defect_Å": 1.75, "in_the_perfect_film": "Zn at 1.87 Å (4 O), Zn at 1.98 Å (5 O), In at 2.08 Å (6 O), In at 2.22 Å (6 O)", "moved_from_there_Å": 1.69, "initial-state_shift_in_r²SCAN_eV": 0.64, "of_which_the_change_from_the_perfect_film_eV": 0.71, "absorption_in_the_perfect_film": {"cross-section_in_Mb_at_every_0.5_eV_from_528_eV": {"r²SCAN, whole hole": "0.00 0.00 0.00 0.00 0.00 0.00 0.01 0.06 0.16 0.33 0.49 0.65 0.93 1.20 1.21 0.85 0.61 0.52 0.51 0.64 0.86 0.88 0.74 0.72 0.72 0.69 0.64 0.56 0.56 0.56 0.49 0.44 0.42 0.39 0.35 0.29 0.27 0.28 0.29 0.28 0.25", "r²SCAN, half a hole": "0.00 0.00 0.00 0.00 0.00 0.02 0.05 0.11 0.21 0.31 0.42 0.62 0.82 1.10 1.26 1.04 0.75 0.61 0.60 0.70 0.87 0.91 0.93 0.94 0.86 0.85 0.79 0.76 0.78 0.71 0.62 0.59 0.56 0.51 0.43 0.36 0.34 0.36 0.35 0.31 0.29", "LAK, whole hole": "0.00 0.00 0.00 0.00 0.00 0.00 0.02 0.08 0.19 0.34 0.47 0.67 0.99 1.21 1.10 0.76 0.58 0.48 0.48 0.63 0.84 0.83 0.71 0.70 0.68 0.66 0.62 0.54 0.53 0.54 0.48 0.43 0.41 0.38 0.34 0.29 0.27 0.28 0.29 0.27 0.25"}, "peaks_in_eV_(and_Mb)": {"r²SCAN, whole hole": "534.7 (1.26), 538.3 (0.91)", "r²SCAN, half a hole": "534.9 (1.27), 539.3 (0.95)", "LAK, whole hole": "534.6 (1.23), 538.2 (0.87)"}, "edge_eV": {"r²SCAN, whole hole": 532.28, "r²SCAN, half a hole": 532.18, "LAK, whole hole": 532.2}, "mean_energy_eV": {"r²SCAN, whole hole": 538.78, "r²SCAN, half a hole": 539.12, "LAK, whole hole": 538.74}}, "absorption_with_the_defect": {"cross-section_in_Mb_at_every_0.5_eV_from_528_eV": {"r²SCAN, whole hole": "0.00 0.00 0.00 0.00 0.00 0.01 0.03 0.15 0.53 0.93 0.92 0.91 0.88 0.89 0.96 0.94 0.83 0.75 0.70 0.61 0.53 0.48 0.45 0.44 0.41 0.40 0.43 0.48 0.51 0.48 0.44 0.43 0.42 0.41 0.40 0.36 0.33 0.33 0.34 0.35 0.37", "r²SCAN, half a hole": "0.00 0.00 0.00 0.00 0.00 0.02 0.08 0.22 0.47 0.67 0.85 0.97 1.00 1.01 1.01 1.04 1.05 1.04 0.97 0.82 0.72 0.62 0.58 0.52 0.48 0.49 0.55 0.62 0.62 0.57 0.54 0.51 0.50 0.49 0.44 0.41 0.39 0.39 0.39 0.40 0.41", "LAK, whole hole": "0.00 0.00 0.00 0.00 0.00 0.01 0.05 0.22 0.66 0.93 0.87 0.87 0.84 0.87 0.92 0.88 0.79 0.74 0.69 0.58 0.49 0.46 0.43 0.42 0.39 0.39 0.43 0.48 0.51 0.46 0.42 0.41 0.40 0.40 0.37 0.34 0.34 0.35 0.35 0.35 0.37"}, "peaks_in_eV_(and_Mb)": {"r²SCAN, whole hole": "532.7 (0.96), 535.2 (0.97), 542.0 (0.51)", "r²SCAN, half a hole": "535.8 (1.05), 541.7 (0.63)", "LAK, whole hole": "532.5 (0.93), 535.1 (0.92), 541.9 (0.51)"}, "edge_eV": {"r²SCAN, whole hole": 531.67, "r²SCAN, half a hole": 531.57, "LAK, whole hole": 531.54}, "mean_energy_eV": {"r²SCAN, whole hole": 538.3, "r²SCAN, half a hole": 538.5, "LAK, whole hole": 538.25}}, "change_from_the_perfect_film_eV": {"edge": {"r²SCAN, whole hole": -0.61, "r²SCAN, half a hole": -0.61, "LAK, whole hole": -0.66}, "mean energy": {"r²SCAN, whole hole": -0.48, "r²SCAN, half a hole": -0.62, "LAK, whole hole": -0.49}}, "run_times": ["r²SCAN ground state, with core levels and field gradients, in VASP, 2 runs (167 to 168 atoms): 620 to 626 s each on 16 vCPUs (AMD EPYC, Intel Xeon).", "r²SCAN single point with a core hole, and its absorption at that density, in VASP, 2 runs (167 to 168 atoms): 1,453 to 3,116 s each on 16 vCPUs (AMD EPYC, Intel Xeon).", "r²SCAN single point with half a core hole, and its absorption at that density, in VASP, 2 runs (167 to 168 atoms): 2,350 to 2,622 s each on 16 vCPUs (AMD EPYC).", "LAK single point with a core hole, and its absorption at that density, in VASP, 2 runs (167 to 168 atoms): 2,620 to 3,664 s each on 16 vCPUs (AMD EPYC, Intel Xeon).", "LAK ground state, with core levels and field gradients, in VASP, 2 runs (167 to 168 atoms): 549 to 1,077 s each on 16 vCPUs (AMD EPYC, Intel Xeon)."]}